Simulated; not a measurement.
{"material": "amorphous Ti₀.₇Y₀.₃O₁.₈₅ on 4H-SiC", "family": "amorphous insulators on GaN and silicon carbide", "design": {"channel": "4H-SiC", "host": "Ti", "guest": "Y", "share": 0.3, "nitrogen": 0}, "what": "one periodic stack of amorphous Ti₀.₇Y₀.₃O₁.₈₅ and 4H-SiC(0001), with two interfaces", "formula": "Ti23Y10C120H24O73Si120", "method": "Quenched from the melt with the learned potential PET-MAD, and partly relaxed in r²SCAN with the channel's inner planes held. The barriers use this stack's line-up, HSE06 edges for the channel, and dielectric-dependent PBE0 edges for the vibrating glass. The channel is two mirrored halves, whose backs are capped with hydrogen and face each other across a gap.", "check_against_measurements": {"summary": "Barriers for holes were compared with 18 photoemission values from three groups, mostly of simple oxides on GaN. A change of insulator within one group's values was 0.63 eV off, against 1.03 eV for predicting no change, but among the metal oxides alone it was hardly better than predicting no change. Barriers for electrons failed the same check (1.6 eV off, no better than no change), and oxynitrides, the interface's own dipole and the other properties are unchecked.", "properties": {"barrier for holes": {"bar": "missed, with an error in a change of 0.63 eV, where 0.5 was allowed and predicting no change gives 1.03", "least_change_taken_as_resolved": "0.65 eV"}}, "failed": {"barrier for electrons": "an error in a change of 1.63 eV, against a bar of 0.50 and 1.60 for predicting no change"}}, "known_limit": "Against 12 measured cases on GaN and SiC, ten of this method's conduction edges were within about 0.8 eV, as often high as low. MgO's was about 3 eV too low, and that of an oxide of Al and Ti 1.5 eV too high. So a change in the barrier for electrons between insulators was no better than predicting none.", "caveats": ["By our own rule, a cell is partly crystallised if its cations' strongest Bragg peak is over half a perfect crystal's. Glassy ones have 0.15 to 0.4 of it, and some lie between.", "The hybrid's gaps of these glasses can miss those of real films by about 2 eV either way. Silica's is 9.9 eV against a measured 8.9 (Afanas'ev and Stesmans, 2000), and MgO's barriers on GaN are 2.3 eV for holes and 0.1 for electrons, against a measured 1.2 and 2.8 (Supardan and colleagues, 2019)."], "quench_ps": 13.8, "partly_crystallised": false, "strongest_bragg_peak_of_the_cations": 0.348, "barriers_ev": {"electrons": -0.47, "holes": 2.239}, "r2scan_gap_at_one_k_point_ev": 1.689, "largest_force_left_ev_angstrom": 0.071, "structure_from_learned_potential": {"lattice_angstrom": [[9.228, 5.328, 0.0], [-9.228, 5.328, 0.0], [0.0, 0.0, 43.305]], "sites_fractional": [["Si", 0.0057, 0.5053, 0.6337], ["Si", 0.1704, 0.8366, 0.632], ["Si", 0.0033, 0.0023, 0.6332], ["Si", 0.1695, 0.3375, 0.6331], ["Si", 0.3335, 0.6705, 0.6328], ["Si", 0.3363, 0.1682, 0.6338], ["Si", 0.4938, 0.5012, 0.6321], ["Si", 0.6676, 0.8349, 0.6332], ["Si", 0.503, 0.9997, 0.6334], ["Si", 0.6641, 0.337, 0.6332], ["Si", 0.8377, 0.6714, 0.6323], ["Si", 0.8364, 0.1699, 0.6346], ["C", 0.1686, 0.6702, 0.6177], ["C", 0.3369, 0.0015, 0.6184], ["C", 0.1685, 0.1691, 0.6191], ["C", 0.3315, 0.504, 0.6175], ["C", 0.5017, 0.8343, 0.6182], ["C", 0.4988, 0.3365, 0.6178], ["C", 0.6679, 0.6676, 0.619], ["C", 0.8353, 0.0016, 0.6191], ["C", 0.6682, 0.1696, 0.6195], ["C", 0.836, 0.5028, 0.6195], ["C", 0.0031, 0.8365, 0.618], ["C", 0.0018, 0.3366, 0.6192], ["Si", 0.1671, 0.6671, 0.5746], ["Si", 0.3342, 0.0003, 0.5749], ["Si", 0.1669, 0.1672, 0.5752], ["Si", 0.3327, 0.5006, 0.5745], ["Si", 0.5002, 0.8335, 0.5748], ["Si", 0.4995, 0.3336, 0.5748], ["Si", 0.6669, 0.6667, 0.575], ["Si", 0.8336, 0.0004, 0.5752], ["Si", 0.6668, 0.167, 0.5754], ["Si", 0.8338, 0.5003, 0.5752], ["Si", 0.0005, 0.8339, 0.5745], ["Si", 0.0002, 0.3339, 0.5753], ["C", 0.1667, 0.5, 0.5603], ["C", 0.3333, 0.8333, 0.5603], ["C", 0.1667, 1.0, 0.5603], ["C", 0.3333, 0.3333, 0.5603], ["C", 0.5, 0.6667, 0.5603], ["C", 0.5, 0.1667, 0.5603], ["C", 0.6667, 0.5, 0.5603], ["C", 0.8333, 0.8333, 0.5603], ["C", 0.6667, 1.0, 0.5603], ["C", 0.8333, 0.3333, 0.5603], ["C", 0.0, 0.6667, 0.5603], ["C", 0.0, 0.1667, 0.5603], ["Si", 0.1667, 0.5, 0.5165], ["Si", 0.3333, 0.8333, 0.5165], ["Si", 0.1667, 1.0, 0.5165], ["Si", 0.3333, 0.3333, 0.5165], ["Si", 0.5, 0.6667, 0.5165], ["Si", 0.5, 0.1667, 0.5165], ["Si", 0.6667, 0.5, 0.5165], ["Si", 0.8333, 0.8333, 0.5165], ["Si", 0.6667, 1.0, 0.5165], ["Si", 0.8333, 0.3333, 0.5165], ["Si", 0.0, 0.6667, 0.5165], ["Si", 0.0, 0.1667, 0.5165], ["C", 0.1667, 0.6667, 0.502], ["C", 0.3333, 0.0, 0.502], ["C", 0.1667, 0.1667, 0.502], ["C", 0.3333, 0.5, 0.502], ["C", 0.5, 0.8333, 0.502], ["C", 0.5, 0.3333, 0.502], ["C", 0.6667, 0.6667, 0.502], ["C", 0.8333, 0.0, 0.502], ["C", 0.6667, 0.1667, 0.502], ["C", 0.8333, 0.5, 0.502], ["C", 0.0, 0.8333, 0.502], ["C", 0.0, 0.3333, 0.502], ["Si", 0.1667, 0.6667, 0.4584], ["Si", 0.3333, 0.0, 0.4584], ["Si", 0.1667, 0.1667, 0.4584], ["Si", 0.3333, 0.5, 0.4584], ["Si", 0.5, 0.8333, 0.4584], ["Si", 0.5, 0.3333, 0.4584], ["Si", 0.6667, 0.6667, 0.4584], ["Si", 0.8333, 0.0, 0.4584], ["Si", 0.6667, 0.1667, 0.4584], ["Si", 0.8333, 0.5, 0.4584], ["Si", 0.0, 0.8333, 0.4584], ["Si", 0.0, 0.3333, 0.4584], ["C", 1.0, 0.5, 0.444], ["C", 0.1667, 0.8333, 0.444], ["C", 0.0, 0.0, 0.444], ["C", 0.1667, 0.3333, 0.444], ["C", 0.3333, 0.6667, 0.444], ["C", 0.3333, 0.1667, 0.444], ["C", 0.5, 0.5, 0.444], ["C", 0.6667, 0.8333, 0.444], ["C", 0.5, 1.0, 0.444], ["C", 0.6667, 0.3333, 0.444], ["C", 0.8333, 0.6667, 0.444], ["C", 0.8333, 0.1667, 0.444], ["Si", 1.0, 0.5, 0.4002], ["Si", 0.1667, 0.8333, 0.4002], ["Si", 0.0, 0.0, 0.4002], ["Si", 0.1667, 0.3333, 0.4002], ["Si", 0.3333, 0.6667, 0.4002], ["Si", 0.3333, 0.1667, 0.4002], ["Si", 0.5, 0.5, 0.4002], ["Si", 0.6667, 0.8333, 0.4002], ["Si", 0.5, 1.0, 0.4002], ["Si", 0.6667, 0.3333, 0.4002], ["Si", 0.8333, 0.6667, 0.4002], ["Si", 0.8333, 0.1667, 0.4002], ["C", 0.1667, 0.6667, 0.3857], ["C", 0.3333, 0.0, 0.3857], ["C", 0.1667, 0.1667, 0.3857], ["C", 0.3333, 0.5, 0.3857], ["C", 0.5, 0.8333, 0.3857], ["C", 0.5, 0.3333, 0.3857], ["C", 0.6667, 0.6667, 0.3857], ["C", 0.8333, 0.0, 0.3857], ["C", 0.6667, 0.1667, 0.3857], ["C", 0.8333, 0.5, 0.3857], ["C", 0.0, 0.8333, 0.3857], ["C", 0.0, 0.3333, 0.3857], ["H", 0.1667, 0.6667, 0.361], ["H", 0.3333, 0.0, 0.361], ["H", 0.1667, 0.1667, 0.361], ["H", 0.3333, 0.5, 0.361], ["H", 0.5, 0.8333, 0.361], ["H", 0.5, 0.3333, 0.361], ["H", 0.6667, 0.6667, 0.361], ["H", 0.8333, 0.0, 0.361], ["H", 0.6667, 0.1667, 0.361], ["H", 0.8333, 0.5, 0.361], ["H", 0.0, 0.8333, 0.361], ["H", 0.0, 0.3333, 0.361], ["Si", 0.0035, 0.5052, 0.9977], ["Si", 0.1638, 0.8378, 0.9998], ["Si", 0.9977, 0.0001, 0.0009], ["Si", 0.1598, 0.3267, 0.9992], ["Si", 0.3366, 0.666, 0.9998], ["Si", 0.3336, 0.1686, 0.9975], ["Si", 0.5014, 0.5011, 0.9998], ["Si", 0.6677, 0.8344, 0.0005], ["Si", 0.5012, 0.0004, 1.0], ["Si", 0.6673, 0.3351, 0.9991], ["Si", 0.8341, 0.6682, 0.0011], ["Si", 0.8316, 0.1682, 0.9995], ["C", 0.1702, 0.6709, 0.0129], ["C", 0.3337, 0.0018, 0.0133], ["C", 0.1663, 0.1654, 0.0143], ["C", 0.3304, 0.4964, 0.0133], ["C", 0.5001, 0.8325, 0.0147], ["C", 0.4997, 0.3343, 0.0135], ["C", 0.6666, 0.6675, 0.0148], ["C", 0.8321, 0.002, 0.0146], ["C", 0.6662, 0.1674, 0.0145], ["C", 0.8359, 0.5019, 0.0141], ["C", 0.9993, 0.8352, 0.0155], ["C", 0.9984, 0.3355, 0.0136], ["Si", 0.1673, 0.6674, 0.0575], ["Si", 0.3334, 0.0006, 0.0575], ["Si", 0.167, 0.1666, 0.0578], ["Si", 0.3325, 0.499, 0.0577], ["Si", 0.4999, 0.8331, 0.0582], ["Si", 0.4998, 0.3333, 0.0575], ["Si", 0.6666, 0.6666, 0.0583], ["Si", 0.833, 0.0005, 0.0582], ["Si", 0.6668, 0.1669, 0.0579], ["Si", 0.834, 0.5001, 0.0577], ["Si", 0.0001, 0.8338, 0.0585], ["Si", 0.9994, 0.3338, 0.0576], ["C", 0.1667, 0.5, 0.0726], ["C", 0.3333, 0.8333, 0.0726], ["C", 0.1667, 1.0, 0.0726], ["C", 0.3333, 0.3333, 0.0726], ["C", 0.5, 0.6667, 0.0726], ["C", 0.5, 0.1667, 0.0726], ["C", 0.6667, 0.5, 0.0726], ["C", 0.8333, 0.8333, 0.0726], ["C", 0.6667, 1.0, 0.0726], ["C", 0.8333, 0.3333, 0.0726], ["C", 0.0, 0.6667, 0.0726], ["C", 0.0, 0.1667, 0.0726], ["Si", 0.1667, 0.5, 0.1163], ["Si", 0.3333, 0.8333, 0.1163], ["Si", 0.1667, 1.0, 0.1163], ["Si", 0.3333, 0.3333, 0.1163], ["Si", 0.5, 0.6667, 0.1163], ["Si", 0.5, 0.1667, 0.1163], ["Si", 0.6667, 0.5, 0.1163], ["Si", 0.8333, 0.8333, 0.1163], ["Si", 0.6667, 1.0, 0.1163], ["Si", 0.8333, 0.3333, 0.1163], ["Si", 0.0, 0.6667, 0.1163], ["Si", 0.0, 0.1667, 0.1163], ["C", 0.1667, 0.6667, 0.1308], ["C", 0.3333, 0.0, 0.1308], ["C", 0.1667, 0.1667, 0.1308], ["C", 0.3333, 0.5, 0.1308], ["C", 0.5, 0.8333, 0.1308], ["C", 0.5, 0.3333, 0.1308], ["C", 0.6667, 0.6667, 0.1308], ["C", 0.8333, 0.0, 0.1308], ["C", 0.6667, 0.1667, 0.1308], ["C", 0.8333, 0.5, 0.1308], ["C", 0.0, 0.8333, 0.1308], ["C", 0.0, 0.3333, 0.1308], ["Si", 0.1667, 0.6667, 0.1744], ["Si", 0.3333, 0.0, 0.1744], ["Si", 0.1667, 0.1667, 0.1744], ["Si", 0.3333, 0.5, 0.1744], ["Si", 0.5, 0.8333, 0.1744], ["Si", 0.5, 0.3333, 0.1744], ["Si", 0.6667, 0.6667, 0.1744], ["Si", 0.8333, 0.0, 0.1744], ["Si", 0.6667, 0.1667, 0.1744], ["Si", 0.8333, 0.5, 0.1744], ["Si", 0.0, 0.8333, 0.1744], ["Si", 0.0, 0.3333, 0.1744], ["C", 1.0, 0.5, 0.1888], ["C", 0.1667, 0.8333, 0.1888], ["C", 0.0, 0.0, 0.1888], ["C", 0.1667, 0.3333, 0.1888], ["C", 0.3333, 0.6667, 0.1888], ["C", 0.3333, 0.1667, 0.1888], ["C", 0.5, 0.5, 0.1888], ["C", 0.6667, 0.8333, 0.1888], ["C", 0.5, 1.0, 0.1888], ["C", 0.6667, 0.3333, 0.1888], ["C", 0.8333, 0.6667, 0.1888], ["C", 0.8333, 0.1667, 0.1888], ["Si", 1.0, 0.5, 0.2326], ["Si", 0.1667, 0.8333, 0.2326], ["Si", 0.0, 0.0, 0.2326], ["Si", 0.1667, 0.3333, 0.2326], ["Si", 0.3333, 0.6667, 0.2326], ["Si", 0.3333, 0.1667, 0.2326], ["Si", 0.5, 0.5, 0.2326], ["Si", 0.6667, 0.8333, 0.2326], ["Si", 0.5, 1.0, 0.2326], ["Si", 0.6667, 0.3333, 0.2326], ["Si", 0.8333, 0.6667, 0.2326], ["Si", 0.8333, 0.1667, 0.2326], ["C", 0.1667, 0.6667, 0.2471], ["C", 0.3333, 0.0, 0.2471], ["C", 0.1667, 0.1667, 0.2471], ["C", 0.3333, 0.5, 0.2471], ["C", 0.5, 0.8333, 0.2471], ["C", 0.5, 0.3333, 0.2471], ["C", 0.6667, 0.6667, 0.2471], ["C", 0.8333, 0.0, 0.2471], ["C", 0.6667, 0.1667, 0.2471], ["C", 0.8333, 0.5, 0.2471], ["C", 0.0, 0.8333, 0.2471], ["C", 0.0, 0.3333, 0.2471], ["H", 0.1667, 0.6667, 0.2718], ["H", 0.3333, 0.0, 0.2718], ["H", 0.1667, 0.1667, 0.2718], ["H", 0.3333, 0.5, 0.2718], ["H", 0.5, 0.8333, 0.2718], ["H", 0.5, 0.3333, 0.2718], ["H", 0.6667, 0.6667, 0.2718], ["H", 0.8333, 0.0, 0.2718], ["H", 0.6667, 0.1667, 0.2718], ["H", 0.8333, 0.5, 0.2718], ["H", 0.0, 0.8333, 0.2718], ["H", 0.0, 0.3333, 0.2718], ["O", 0.6586, 0.1515, 0.9082], ["Ti", 0.3725, 0.6876, 0.7553], ["O", 0.1956, 0.2631, 0.8], ["O", 0.1444, 0.84, 0.9616], ["O", 0.4437, 0.3806, 0.8391], ["O", 0.9167, 0.3016, 0.8468], ["O", 0.5274, 0.078, 0.7559], ["Ti", 0.1669, 0.6613, 0.699], ["O", 0.5082, 0.9891, 0.6716], ["O", 0.2906, 0.7118, 0.8796], ["O", 0.4765, 0.508, 0.6694], ["O", 0.2178, 0.4428, 0.8501], ["O", 0.1578, 0.2767, 0.7294], ["O", 0.8283, 0.0321, 0.9104], ["Ti", 0.3028, 0.4378, 0.7042], ["O", 0.998, 0.1042, 0.8563], ["O", 0.488, 0.9321, 0.8501], ["Y", 0.3085, 0.1454, 0.9121], ["Ti", 0.3337, 0.9582, 0.7628], ["O", 0.3577, 0.8257, 0.7242], ["O", 0.1312, 0.2945, 0.962], ["O", 0.5335, 0.8454, 0.9126], ["Ti", 0.0772, 0.2932, 0.8725], ["O", 0.0069, 0.9894, 0.6715], ["O", 0.2817, 0.0429, 0.7337], ["Ti", 0.4752, 0.2375, 0.8254], ["O", 0.7566, 0.4731, 0.8914], ["O", 0.3346, 0.1017, 0.856], ["O", 0.5321, 0.3496, 0.7854], ["O", 0.5089, 0.5266, 0.962], ["O", 0.162, 0.8307, 0.6704], ["O", 0.9859, 0.9927, 0.9628], ["O", 0.6947, 0.8778, 0.8583], ["O", 0.1828, 0.2591, 0.9028], ["Y", 0.7128, 0.1033, 0.8615], ["Ti", 0.7079, 0.099, 0.7684], ["O", 0.4709, 0.5962, 0.8991], ["O", 0.8903, 0.1626, 0.7542], ["Y", 0.3119, 0.2398, 0.7591], ["O", 0.8821, 0.5973, 0.7828], ["Ti", 0.8703, 0.7644, 0.7656], ["O", 0.4257, 0.3788, 0.7204], ["O", 0.9216, 0.5778, 0.8408], ["O", 0.4794, 0.6634, 0.8318], ["Ti", 0.4732, 0.7345, 0.8741], ["Y", 0.9155, 0.0844, 0.7082], ["O", 0.1701, 0.8251, 0.8356], ["Y", 0.4939, 0.1517, 0.7021], ["Ti", 0.8652, 0.4021, 0.8227], ["O", 0.9316, 0.8296, 0.8531], ["Ti", 0.0186, 0.1643, 0.932], ["O", 0.7834, 0.3073, 0.7816], ["O", 0.6689, 0.9779, 0.7246], ["O", 0.3529, 0.665, 0.9607], ["O", 0.8279, 0.1613, 0.9609], ["Ti", 0.0057, 0.8264, 0.6952], ["O", 0.0181, 0.5193, 0.96], ["O", 0.658, 0.8331, 0.6711], ["Ti", 0.5307, 0.8443, 0.6998], ["O", 0.043, 0.7094, 0.7199], ["O", 0.7757, 0.816, 0.7934], ["O", 0.3458, 0.1606, 0.6705], ["O", 0.6741, 0.3379, 0.9623], ["Y", 0.0815, 0.3663, 0.7679], ["O", 0.1834, 0.3485, 0.6709], ["O", 0.982, 0.3076, 0.9066], ["O", 0.0562, 0.9967, 0.91], ["O", 0.7144, 0.6042, 0.7467], ["O", 0.8124, 0.7565, 0.9065], ["O", 0.9267, 0.8818, 0.7283], ["Ti", 0.971, 0.8238, 0.9368], ["O", 0.3066, 0.9423, 0.9051], ["O", 0.3256, 0.5221, 0.7789], ["O", 0.5132, 0.9951, 0.9624], ["O", 0.8476, 0.6856, 0.6715], ["O", 0.6514, 0.2652, 0.8361], ["Y", 0.6456, 0.5197, 0.6999], ["O", 0.3297, 0.6812, 0.6711], ["Ti", 0.7054, 0.4301, 0.7649], ["Y", 0.226, 0.7325, 0.9294], ["O", 0.0327, 0.5304, 0.6713], ["O", 0.3307, 0.1703, 0.9602], ["O", 0.6515, 0.3445, 0.6704], ["O", 0.242, 0.7585, 0.7778], ["O", 0.5267, 0.8216, 0.7778], ["Ti", 0.8764, 0.9236, 0.8806], ["O", 0.3334, 0.0825, 0.7956], ["O", 0.0501, 0.5048, 0.8016], ["O", 0.7158, 0.0414, 0.8079], ["O", 0.8444, 0.6857, 0.9635], ["O", 0.0188, 0.6996, 0.9091], ["Ti", 0.6578, 0.02, 0.9343], ["O", 0.1883, 0.5342, 0.7268], ["O", 0.0558, 0.8609, 0.7853], ["O", 0.469, 0.6596, 0.7215], ["Ti", 0.6357, 0.8355, 0.8125], ["Y", 0.8296, 0.3812, 0.928], ["Ti", 0.3394, 0.4541, 0.8211], ["O", 0.849, 0.1693, 0.6716], ["Ti", 0.5157, 0.6719, 0.9387], ["O", 0.6677, 0.3506, 0.7282], ["Y", 0.1185, 0.0118, 0.8264], ["Ti", 0.0738, 0.6953, 0.803], ["O", 0.6608, 0.8327, 0.9621], ["Ti", 0.318, 0.9012, 0.8643], ["Ti", 0.8792, 0.6456, 0.8788]]}, "structure_after_r2scan": {"lattice_angstrom": [[9.228, 5.328, 0.0], [-9.228, 5.328, 0.0], [0.0, 0.0, 43.305]], "sites_fractional": [["Si", 0.0028, 0.5017, 0.6338], ["Si", 0.1677, 0.8337, 0.6322], ["Si", 0.0006, 0.9997, 0.6329], ["Si", 0.1705, 0.3356, 0.6335], ["Si", 0.3307, 0.6676, 0.6327], ["Si", 0.3336, 0.1649, 0.6334], ["Si", 0.4972, 0.4995, 0.6323], ["Si", 0.6655, 0.8334, 0.6335], ["Si", 0.5, 0.9963, 0.6331], ["Si", 0.662, 0.3301, 0.6326], ["Si", 0.8356, 0.6688, 0.6316], ["Si", 0.835, 0.1681, 0.6343], ["C", 0.166, 0.6673, 0.618], ["C", 0.3345, 0.9987, 0.6185], ["C", 0.1666, 0.1666, 0.6192], ["C", 0.3332, 0.5024, 0.6182], ["C", 0.4997, 0.8315, 0.6184], ["C", 0.498, 0.3335, 0.6179], ["C", 0.6672, 0.6673, 0.619], ["C", 0.8333, 0.9995, 0.6191], ["C", 0.6664, 0.1652, 0.619], ["C", 0.8333, 0.4992, 0.6195], ["C", 0.0015, 0.8343, 0.6179], ["C", 0.002, 0.3348, 0.6195], ["Si", 0.1666, 0.6667, 0.5746], ["Si", 0.3337, 0.9997, 0.5749], ["Si", 0.1665, 0.1667, 0.5752], ["Si", 0.3331, 0.5004, 0.5747], ["Si", 0.4999, 0.8329, 0.5748], ["Si", 0.4992, 0.3331, 0.5747], ["Si", 0.6667, 0.6669, 0.5749], ["Si", 0.8332, 0.9998, 0.5752], ["Si", 0.6664, 0.166, 0.5751], ["Si", 0.8334, 0.4996, 0.5751], ["Si", 0.0004, 0.8337, 0.5744], ["Si", 0.0004, 0.3336, 0.5754], ["C", 0.1667, 0.5, 0.5603], ["C", 0.3333, 0.8333, 0.5603], ["C", 0.1667, 1.0, 0.5603], ["C", 0.3333, 0.3333, 0.5603], ["C", 0.5, 0.6667, 0.5603], ["C", 0.5, 0.1667, 0.5603], ["C", 0.6667, 0.5, 0.5603], ["C", 0.8333, 0.8333, 0.5603], ["C", 0.6667, 1.0, 0.5603], ["C", 0.8333, 0.3333, 0.5603], ["C", 0.0, 0.6667, 0.5603], ["C", 0.0, 0.1667, 0.5603], ["Si", 0.1667, 0.5, 0.5165], ["Si", 0.3333, 0.8333, 0.5165], ["Si", 0.1667, 1.0, 0.5165], ["Si", 0.3333, 0.3333, 0.5165], ["Si", 0.5, 0.6667, 0.5165], ["Si", 0.5, 0.1667, 0.5165], ["Si", 0.6667, 0.5, 0.5165], ["Si", 0.8333, 0.8333, 0.5165], ["Si", 0.6667, 1.0, 0.5165], ["Si", 0.8333, 0.3333, 0.5165], ["Si", 0.0, 0.6667, 0.5165], ["Si", 0.0, 0.1667, 0.5165], ["C", 0.1667, 0.6667, 0.502], ["C", 0.3333, 0.0, 0.502], ["C", 0.1667, 0.1667, 0.502], ["C", 0.3333, 0.5, 0.502], ["C", 0.5, 0.8333, 0.502], ["C", 0.5, 0.3333, 0.502], ["C", 0.6667, 0.6667, 0.502], ["C", 0.8333, 0.0, 0.502], ["C", 0.6667, 0.1667, 0.502], ["C", 0.8333, 0.5, 0.502], ["C", 0.0, 0.8333, 0.502], ["C", 0.0, 0.3333, 0.502], ["Si", 0.1667, 0.6667, 0.4584], ["Si", 0.3333, 0.0, 0.4584], ["Si", 0.1667, 0.1667, 0.4584], ["Si", 0.3333, 0.5, 0.4584], ["Si", 0.5, 0.8333, 0.4584], ["Si", 0.5, 0.3333, 0.4584], ["Si", 0.6667, 0.6667, 0.4584], ["Si", 0.8333, 0.0, 0.4584], ["Si", 0.6667, 0.1667, 0.4584], ["Si", 0.8333, 0.5, 0.4584], ["Si", 0.0, 0.8333, 0.4584], ["Si", 0.0, 0.3333, 0.4584], ["C", 1.0, 0.5, 0.444], ["C", 0.1667, 0.8333, 0.444], ["C", 0.0, 0.0, 0.444], ["C", 0.1667, 0.3333, 0.444], ["C", 0.3333, 0.6667, 0.444], ["C", 0.3333, 0.1667, 0.444], ["C", 0.5, 0.5, 0.444], ["C", 0.6667, 0.8333, 0.444], ["C", 0.5, 1.0, 0.444], ["C", 0.6667, 0.3333, 0.444], ["C", 0.8333, 0.6667, 0.444], ["C", 0.8333, 0.1667, 0.444], ["Si", 1.0, 0.5, 0.4002], ["Si", 0.1667, 0.8333, 0.4002], ["Si", 0.0, 0.0, 0.4002], ["Si", 0.1667, 0.3333, 0.4002], ["Si", 0.3333, 0.6667, 0.4002], ["Si", 0.3333, 0.1667, 0.4002], ["Si", 0.5, 0.5, 0.4002], ["Si", 0.6667, 0.8333, 0.4002], ["Si", 0.5, 1.0, 0.4002], ["Si", 0.6667, 0.3333, 0.4002], ["Si", 0.8333, 0.6667, 0.4002], ["Si", 0.8333, 0.1667, 0.4002], ["C", 0.1667, 0.6667, 0.3857], ["C", 0.3333, 0.0, 0.3857], ["C", 0.1667, 0.1667, 0.3857], ["C", 0.3333, 0.5, 0.3857], ["C", 0.5, 0.8333, 0.3857], ["C", 0.5, 0.3333, 0.3857], ["C", 0.6667, 0.6667, 0.3857], ["C", 0.8333, 0.0, 0.3857], ["C", 0.6667, 0.1667, 0.3857], ["C", 0.8333, 0.5, 0.3857], ["C", 0.0, 0.8333, 0.3857], ["C", 0.0, 0.3333, 0.3857], ["H", 0.1667, 0.6667, 0.361], ["H", 0.3333, 0.0, 0.361], ["H", 0.1667, 0.1667, 0.361], ["H", 0.3333, 0.5, 0.361], ["H", 0.5, 0.8333, 0.361], ["H", 0.5, 0.3333, 0.361], ["H", 0.6667, 0.6667, 0.361], ["H", 0.8333, 0.0, 0.361], ["H", 0.6667, 0.1667, 0.361], ["H", 0.8333, 0.5, 0.361], ["H", 0.0, 0.8333, 0.361], ["H", 0.0, 0.3333, 0.361], ["Si", 0.0002, 0.5009, 0.9985], ["Si", 0.1621, 0.8337, 0.999], ["Si", 0.9983, 0.9982, 0.9999], ["Si", 0.1626, 0.3295, 0.001], ["Si", 0.3361, 0.666, 0.9999], ["Si", 0.3329, 0.1668, 0.9975], ["Si", 0.5009, 0.5008, 0.0003], ["Si", 0.6671, 0.8332, 0.0007], ["Si", 0.502, 0.0, 1.0], ["Si", 0.6664, 0.3337, 0.9994], ["Si", 0.832, 0.6652, 0.0012], ["Si", 0.8318, 0.1666, 0.0005], ["C", 0.1685, 0.6682, 0.0128], ["C", 0.3327, 0.9992, 0.0127], ["C", 0.1659, 0.1644, 0.0141], ["C", 0.3315, 0.4979, 0.014], ["C", 0.5, 0.8323, 0.0147], ["C", 0.4988, 0.3331, 0.0135], ["C", 0.6664, 0.6669, 0.015], ["C", 0.8331, 0.0003, 0.0143], ["C", 0.6663, 0.1667, 0.0146], ["C", 0.8343, 0.4999, 0.0144], ["C", 0.9989, 0.8335, 0.015], ["C", 0.9979, 0.3338, 0.0144], ["Si", 0.1671, 0.6671, 0.0575], ["Si", 0.333, 0.9998, 0.0572], ["Si", 0.1666, 0.1658, 0.0578], ["Si", 0.3329, 0.4995, 0.058], ["Si", 0.4998, 0.833, 0.0582], ["Si", 0.4995, 0.3331, 0.0575], ["Si", 0.6666, 0.6666, 0.0584], ["Si", 0.8333, 1.0, 0.0581], ["Si", 0.6667, 0.1668, 0.058], ["Si", 0.8336, 0.4997, 0.0579], ["Si", 0.0001, 0.8336, 0.0583], ["Si", 0.999, 0.3334, 0.058], ["C", 0.1667, 0.5, 0.0726], ["C", 0.3333, 0.8333, 0.0726], ["C", 0.1667, 1.0, 0.0726], ["C", 0.3333, 0.3333, 0.0726], ["C", 0.5, 0.6667, 0.0726], ["C", 0.5, 0.1667, 0.0726], ["C", 0.6667, 0.5, 0.0726], ["C", 0.8333, 0.8333, 0.0726], ["C", 0.6667, 1.0, 0.0726], ["C", 0.8333, 0.3333, 0.0726], ["C", 0.0, 0.6667, 0.0726], ["C", 0.0, 0.1667, 0.0726], ["Si", 0.1667, 0.5, 0.1163], ["Si", 0.3333, 0.8333, 0.1163], ["Si", 0.1667, 1.0, 0.1163], ["Si", 0.3333, 0.3333, 0.1163], ["Si", 0.5, 0.6667, 0.1163], ["Si", 0.5, 0.1667, 0.1163], ["Si", 0.6667, 0.5, 0.1163], ["Si", 0.8333, 0.8333, 0.1163], ["Si", 0.6667, 1.0, 0.1163], ["Si", 0.8333, 0.3333, 0.1163], ["Si", 0.0, 0.6667, 0.1163], ["Si", 0.0, 0.1667, 0.1163], ["C", 0.1667, 0.6667, 0.1308], ["C", 0.3333, 0.0, 0.1308], ["C", 0.1667, 0.1667, 0.1308], ["C", 0.3333, 0.5, 0.1308], ["C", 0.5, 0.8333, 0.1308], ["C", 0.5, 0.3333, 0.1308], ["C", 0.6667, 0.6667, 0.1308], ["C", 0.8333, 0.0, 0.1308], ["C", 0.6667, 0.1667, 0.1308], ["C", 0.8333, 0.5, 0.1308], ["C", 0.0, 0.8333, 0.1308], ["C", 0.0, 0.3333, 0.1308], ["Si", 0.1667, 0.6667, 0.1744], ["Si", 0.3333, 0.0, 0.1744], ["Si", 0.1667, 0.1667, 0.1744], ["Si", 0.3333, 0.5, 0.1744], ["Si", 0.5, 0.8333, 0.1744], ["Si", 0.5, 0.3333, 0.1744], ["Si", 0.6667, 0.6667, 0.1744], ["Si", 0.8333, 0.0, 0.1744], ["Si", 0.6667, 0.1667, 0.1744], ["Si", 0.8333, 0.5, 0.1744], ["Si", 0.0, 0.8333, 0.1744], ["Si", 0.0, 0.3333, 0.1744], ["C", 1.0, 0.5, 0.1888], ["C", 0.1667, 0.8333, 0.1888], ["C", 0.0, 0.0, 0.1888], ["C", 0.1667, 0.3333, 0.1888], ["C", 0.3333, 0.6667, 0.1888], ["C", 0.3333, 0.1667, 0.1888], ["C", 0.5, 0.5, 0.1888], ["C", 0.6667, 0.8333, 0.1888], ["C", 0.5, 1.0, 0.1888], ["C", 0.6667, 0.3333, 0.1888], ["C", 0.8333, 0.6667, 0.1888], ["C", 0.8333, 0.1667, 0.1888], ["Si", 1.0, 0.5, 0.2326], ["Si", 0.1667, 0.8333, 0.2326], ["Si", 0.0, 0.0, 0.2326], ["Si", 0.1667, 0.3333, 0.2326], ["Si", 0.3333, 0.6667, 0.2326], ["Si", 0.3333, 0.1667, 0.2326], ["Si", 0.5, 0.5, 0.2326], ["Si", 0.6667, 0.8333, 0.2326], ["Si", 0.5, 1.0, 0.2326], ["Si", 0.6667, 0.3333, 0.2326], ["Si", 0.8333, 0.6667, 0.2326], ["Si", 0.8333, 0.1667, 0.2326], ["C", 0.1667, 0.6667, 0.2471], ["C", 0.3333, 0.0, 0.2471], ["C", 0.1667, 0.1667, 0.2471], ["C", 0.3333, 0.5, 0.2471], ["C", 0.5, 0.8333, 0.2471], ["C", 0.5, 0.3333, 0.2471], ["C", 0.6667, 0.6667, 0.2471], ["C", 0.8333, 0.0, 0.2471], ["C", 0.6667, 0.1667, 0.2471], ["C", 0.8333, 0.5, 0.2471], ["C", 0.0, 0.8333, 0.2471], ["C", 0.0, 0.3333, 0.2471], ["H", 0.1667, 0.6667, 0.2718], ["H", 0.3333, 0.0, 0.2718], ["H", 0.1667, 0.1667, 0.2718], ["H", 0.3333, 0.5, 0.2718], ["H", 0.5, 0.8333, 0.2718], ["H", 0.5, 0.3333, 0.2718], ["H", 0.6667, 0.6667, 0.2718], ["H", 0.8333, 0.0, 0.2718], ["H", 0.6667, 0.1667, 0.2718], ["H", 0.8333, 0.5, 0.2718], ["H", 0.0, 0.8333, 0.2718], ["H", 0.0, 0.3333, 0.2718], ["O", 0.6638, 0.1502, 0.9085], ["Ti", 0.3511, 0.666, 0.7568], ["O", 0.1843, 0.2521, 0.7996], ["O", 0.1367, 0.8259, 0.9606], ["O", 0.4297, 0.3578, 0.8364], ["O", 0.9028, 0.2756, 0.8508], ["O", 0.5147, 0.0556, 0.7603], ["Ti", 0.1496, 0.6477, 0.7007], ["O", 0.4968, 0.9804, 0.6716], ["O", 0.283, 0.6897, 0.8806], ["O", 0.4942, 0.5044, 0.6702], ["O", 0.2064, 0.4136, 0.8536], ["O", 0.1922, 0.3049, 0.732], ["O", 0.8414, 0.0424, 0.9074], ["Ti", 0.3283, 0.4233, 0.7026], ["O", 0.002, 0.0866, 0.8552], ["O", 0.4741, 0.9083, 0.8506], ["Y", 0.2872, 0.1127, 0.9132], ["Ti", 0.3209, 0.9429, 0.7642], ["O", 0.3421, 0.8138, 0.7243], ["O", 0.1408, 0.3131, 0.9634], ["O", 0.5467, 0.8471, 0.9107], ["Ti", 0.0603, 0.2667, 0.8735], ["O", 0.9957, 0.9819, 0.6713], ["O", 0.2746, 0.0345, 0.7353], ["Ti", 0.4653, 0.2134, 0.8263], ["O", 0.7178, 0.4592, 0.8897], ["O", 0.3285, 0.0804, 0.8574], ["O", 0.5355, 0.3244, 0.7854], ["O", 0.5069, 0.527, 0.9625], ["O", 0.1557, 0.8259, 0.6708], ["O", 0.9892, 0.9889, 0.9612], ["O", 0.6868, 0.8583, 0.8574], ["O", 0.152, 0.2214, 0.9058], ["Y", 0.6944, 0.0757, 0.8624], ["Ti", 0.7, 0.076, 0.7682], ["O", 0.4658, 0.5883, 0.9005], ["O", 0.8779, 0.1342, 0.7505], ["Y", 0.3166, 0.2348, 0.7604], ["O", 0.8831, 0.5747, 0.782], ["Ti", 0.8678, 0.7406, 0.7642], ["O", 0.4426, 0.3499, 0.7187], ["O", 0.9031, 0.5508, 0.8413], ["O", 0.4698, 0.6417, 0.8325], ["Ti", 0.4702, 0.7207, 0.8734], ["Y", 0.8513, 0.028, 0.7043], ["O", 0.153, 0.7998, 0.8377], ["Y", 0.4805, 0.1422, 0.7021], ["Ti", 0.8584, 0.3776, 0.8246], ["O", 0.9087, 0.8046, 0.8518], ["Ti", 0.0102, 0.1981, 0.935], ["O", 0.79, 0.2853, 0.7827], ["O", 0.6337, 0.9505, 0.7253], ["O", 0.352, 0.6672, 0.9607], ["O", 0.8323, 0.1592, 0.9615], ["Ti", 0.0003, 0.8227, 0.6943], ["O", 0.0085, 0.5079, 0.9608], ["O", 0.6555, 0.8358, 0.6721], ["Ti", 0.4981, 0.8229, 0.6985], ["O", 0.0247, 0.7007, 0.7203], ["O", 0.7658, 0.7829, 0.7923], ["O", 0.3371, 0.1551, 0.6703], ["O", 0.6715, 0.3348, 0.9626], ["Y", 0.0619, 0.3464, 0.7662], ["O", 0.194, 0.3503, 0.6711], ["O", 0.9936, 0.3299, 0.9096], ["O", 0.0549, 0.9465, 0.9045], ["O", 0.71, 0.5752, 0.7468], ["O", 0.8005, 0.7475, 0.9075], ["O", 0.9078, 0.861, 0.7279], ["Ti", 0.9639, 0.8186, 0.9376], ["O", 0.2951, 0.9122, 0.9066], ["O", 0.3088, 0.5101, 0.7811], ["O", 0.5215, 0.9987, 0.9624], ["O", 0.8445, 0.6802, 0.6706], ["O", 0.6433, 0.2406, 0.8362], ["Y", 0.6657, 0.4999, 0.6993], ["O", 0.3237, 0.6788, 0.6711], ["Ti", 0.7073, 0.4056, 0.765], ["Y", 0.1916, 0.6892, 0.9292], ["O", 0.0223, 0.5212, 0.6718], ["O", 0.3269, 0.1635, 0.9603], ["O", 0.6477, 0.3248, 0.67], ["O", 0.2382, 0.746, 0.7802], ["O", 0.5171, 0.793, 0.7777], ["Ti", 0.8733, 0.909, 0.8808], ["O", 0.32, 0.0679, 0.7972], ["O", 0.0465, 0.4829, 0.8049], ["O", 0.7121, 0.0156, 0.807], ["O", 0.835, 0.6738, 0.9635], ["O", 0.9837, 0.6483, 0.9091], ["Ti", 0.658, 0.0146, 0.9343], ["O", 0.1519, 0.5369, 0.7325], ["O", 0.0494, 0.8389, 0.7856], ["O", 0.4346, 0.6273, 0.7207], ["Ti", 0.6297, 0.8083, 0.8116], ["Y", 0.8171, 0.3892, 0.9267], ["Ti", 0.3189, 0.4304, 0.8214], ["O", 0.8406, 0.1656, 0.6713], ["Ti", 0.5148, 0.6705, 0.9392], ["O", 0.6808, 0.3252, 0.7284], ["Y", 0.1094, 0.9871, 0.8272], ["Ti", 0.0643, 0.6706, 0.8044], ["O", 0.6615, 0.8339, 0.9622], ["Ti", 0.3042, 0.873, 0.8661], ["Ti", 0.8552, 0.6267, 0.8784]]}, "definitions": "The barrier for holes is the channel's valence edge less the insulator's, and that for electrons is the insulator's conduction edge less the channel's. By our own rule, the glass's valence edge passes over one filled level for every 20 anions, which in oxides usually puts it 0.2 to 0.7 eV under the highest, and with nitrogen can put it further. Its conduction edge passes over up to as many empty levels that are spread over fewer than ten atoms.", "run_times": ["r²SCAN and HSE06 on the channel's crystal (8 atoms): 8 s on 16 vCPUs (Intel Xeon).", "melt, quench and vibrations of the glass with PET-MAD, 6 runs (97 atoms): 1,514 to 4,468 s each on 4 vCPUs (AMD EPYC).", "r²SCAN relaxation of the glass in the DFT code, 6 runs (97 atoms): 209 to 408 s each on 16 vCPUs (AMD EPYC).", "levels of the glass in the DFT code, once with HSE06 and twice with dielectric-dependent PBE0, 6 runs (97 atoms): 216 to 552 s each on 16 vCPUs (AMD EPYC, Intel Xeon).", "melt and quench of the insulator on the channel with PET-MAD, 10 runs (274 atoms): 628 to 1,758 s each on 16 vCPUs (AMD EPYC, Intel Xeon).", "r²SCAN relaxation of the stack in the DFT code, 10 runs (370 atoms): 175 to 387 s each on 16 vCPUs (AMD EPYC, Intel Xeon)."]}